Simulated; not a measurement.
{"fragment": "CH3CH2O", "formula": "C2H5O", "covered_by": "CH2CHCH2*, 3 in the cell, or 2.7 a nm²", "face": "Mo(110)", "about": "Part of a network of reactions for the thermal atomic layer deposition of Mo on itself. The slab was cut from the crystal at rev-vdW-DF2's lattice (a = 3.149 Å), and is 6.7 Å thick, with its lowest 50% of atoms held. In rev-vdW-DF2's tests of this slab with Cl, CO and an adatom, a finer k-mesh than the energies' moved an energy of adsorption by up to 0.03 eV (1.5%), a wider cell (where the site was the same) by 0.02 eV (0.8%), and more held layers by 0.02 eV (0.9%), where the percentages are of those energies' mean size. ", "method": "Plane-wave PAW DFT in our DFT code. rev-vdW-DF2 made the structures and vibrations, from starts that learned potentials proposed, and r²SCAN+rVV10, optB88-vdW and RPBE are single points on those structures. optB88-vdW is close kin to rev-vdW-DF2, so their agreement shows little. RPBE has no dispersion, so it binds large fragments too weakly, to the slab and to each other. A star marks what is adsorbed. Energies are electronic, with no zero-point energy unless they say so. PET-MAD ran with D3 dispersion. The slab is Mo64, with its lowest 32 atoms held, in a cell of 1.12 nm² by 25 Å, with a dipole correction. Its k-mesh is 2×2 shifted for structures and 3×3 for energies, which are extrapolated from a Gaussian smearing of 0.2 eV. Each energy had a search for lower electronic states. rev-vdW-DF2's also tested for a magnet, and the other methods have spin only where it found one. In a bond or a structure the slab's atoms are marked (s) and the layer's (l), and z is from the slab's highest atom under the layer alone. Atoms count as bonded within 1.22 times the sum of their covalent radii plus 0.1 Å, and hollows of different stacking aren't told apart. Wavenumbers are with the slab held still, so by the reduced mass the stretch of a bond to one of its atoms is too low, by up to about half where that atom is much the lighter. The layer is held still too, so the stretch of a heavy atom's bond to one of its light atoms can be several times too low. The layer's copies are spectators, and whatever the equation names is added to them. Every structure has that same count, which stay whole on the slab but are arranged anew, and its energy is taken against the layer alone, as its own search arranged it, which needn't be the lowest way. What is added can squeeze the spectators into the rest of a small cell, which can cost more than on a wide face at this coverage. Only a metal atom that is added, bare or in a complex, may bond to spectators, and not if one of its ligands is their like. Any other bond to one counts as another species, and so as another step. Whether such a layer would form, or last at a process's temperature, isn't tested here.", "the_layer_alone_in_rev-vdW-DF2": {"copies_by_their_bonds": {"C to 1 Mo; C to 2 Mo; C to 3 Mo; H to 1 Mo (×2)": 2, "C to 1 Mo; C to 3 Mo (×2); H to 1 Mo (×2)": 1}}, "known_errors": ["Against 9 binding energies of H, O and small molecules on Ru, Rh and Ir, derived from measurements, the mean absolute error was 0.33 eV (29% of the mean size) in rev-vdW-DF2, 0.49 (43%) in r²SCAN+rVV10, 0.33 (29%) in optB88-vdW and 0.29 (25%) in RPBE. In rev-vdW-DF2, all of them were too strong. RPBE's error is mostly that of NH₃ and two alkanes, which it binds too weakly or not at all. In rev-vdW-DF2, 7 differences between them of over 0.2 eV (0.61 on average) were 25% off, and 100% had the right sign. So rev-vdW-DF2 missed our pass mark (0.2 eV and 25%, with differences under 50% off and 85% right in sign). Trends between faces are barely tested. No measured case had a halogen, a precursor or a large ligand, or was on Mo or a compound.", "That check is of clean faces. Among spectators only two values were checked, water's binding among O on Ru and CO's barrier to burning among O on Rh (with 0.44 of a layer, against the measured 0.5), and the mean absolute error was 0.18 eV (20% of the mean size) in rev-vdW-DF2, 0.33 (37%) in r²SCAN+rVV10, 0.18 (21%) in optB88-vdW and 0.27 (30%) in RPBE. These are too few for a pass.", "A lower arrangement may exist. A fragment that is no step's reactant has seldom had such a start.", "Of 161 random states and tops on covered faces, a search twice as long from another seed found one lower by over 0.1 eV for 29 (18%), by 1.12 eV at most, and only a higher one for 25. It found one for 1 of the 2 that had none.", "In 14 random cases with no spin in the narrower cells, VASP's r²SCAN+rVV10 gave the saddles' heights over their two ends within 0.008 eV of this program's on average (1.0% of their mean size), and 0.04 eV at worst."], "search": "The learned potential PET-MAD relaxed 72 starts, and then 32 changes to the lowest. Some were set aside, as a spectator broke up (5 starts); it bonded to a spectator (2 starts); it broke up (1 start). Another learned potential relaxed the lowest again. DFT relaxed 4 of the proposed structures.", "reaction": "2 CH4(g) + H2O(g) → CH3CH2O* + 2.5 H2(g)", "its_energy_eV": {"covered": {"rev-vdW-DF2": 0.11, "r²SCAN+rVV10": 0.14, "optB88-vdW": -0.04, "RPBE": 1.4, "range": "1.44 eV, 341% of their mean size (0.18 eV without RPBE)", "signs": "differ"}, "clean": {"rev-vdW-DF2": -0.16, "r²SCAN+rVV10": -0.14, "optB88-vdW": -0.27, "RPBE": 0.97}}, "rise_from_the_clean_face_eV": {"rev-vdW-DF2": 0.26, "r²SCAN+rVV10": 0.28, "optB88-vdW": 0.23, "RPBE": 0.44, "range": "0.21 eV, 69% of their mean size (0.05 eV without RPBE)", "signs": "agree"}, "in_rev-vdW-DF2": {"bonded": "O to 3 Mo", "bonded_on_the_clean_face": "O to 3 Mo", "bonds_to_the_slab_Å": {"O8–Mo(s)": [2.14, 2.22, 2.25]}, "own_bonds_Å": {"C1–H2": 1.1, "C1–H3": 1.1, "C1–H4": 1.1, "C1–C5": 1.51, "C5–H6": 1.1, "C5–H7": 1.1, "C5–O8": 1.45}, "bader_charge_e": -0.64, "bader_charges_e": {"C1": 0.02, "H2": -0.01, "H3": 0.01, "H4": 0.01, "C5": 0.47, "H6": 0.01, "H7": 0.0, "O8": -1.15}, "work_function_eV": {"the_layer_alone": 3.64, "with_it": 3.28}, "wavenumbers_cm-1": "91 112 132 192 235 283 339 474 789 849 1005 1071 1124 1262 1334 1352 1421 1430 1447 2907 2935 2969 3005 3017", "to_the_nearest_spectators_Å": ["H6–H(l) 2.00", "H2–H(l) 2.14", "H2–H(l) 2.15"], "structure_Å": "C1 0.00 0.00 3.46; H2 0.38 1.01 3.25; H3 0.74 -0.73 3.10; H4 -0.10 -0.11 4.55; C5 -1.35 -0.24 2.81; H6 -1.71 -1.24 3.08; H7 -2.09 0.50 3.14; O8 -1.28 -0.17 1.37; Mo(s) 0.01 -1.06 -0.09; Mo(s) -1.04 1.56 -0.06; Mo(s) -2.76 -0.97 -0.08; H(l) -3.33 -2.17 2.36; H(l) -0.63 2.68 2.36; H(l) 2.14 1.27 2.05"}, "run_times": ["a search for a fragment's layers with the learned potential PET-MAD (128 atoms): 2,305 s on 16 vCPUs (AMD EPYC).", "anneals by molecular dynamics, and relaxations with a learned potential, and not DFT (88 atoms): 115 s on one shared H100.", "relaxations with a learned potential, and not DFT, 2 runs (88 to 96 atoms): 1 to 2 s each on one shared H100.", "rev-vdW-DF2 relaxation of a slab in our DFT code, 8 runs (88 to 96 atoms): 65 to 201 s each on 16 vCPUs (AMD EPYC, Intel Xeon).", "rev-vdW-DF2 single point on a slab in our DFT code, with a search for lower electronic states, 3 runs (88 to 96 atoms): 36 to 608 s each on 16 vCPUs (AMD EPYC, Intel Xeon).", "a search for a fragment's poses with the learned potential PET-MAD (72 atoms): 325 s on 16 vCPUs (AMD EPYC).", "a search for a fragment's poses among spectators with the learned potential PET-MAD (96 atoms): 390 s on 16 vCPUs (Intel Xeon).", "r²SCAN+rVV10 single point on a slab in our DFT code, with a search for lower electronic states, 2 runs (88 to 96 atoms): 230 to 353 s each on 16 vCPUs (AMD EPYC, Intel Xeon).", "optB88-vdW single point on a slab in our DFT code, with a search for lower electronic states, 2 runs (88 to 96 atoms): 41 to 81 s each on 16 vCPUs (AMD EPYC).", "RPBE single point on a slab in our DFT code, with a search for lower electronic states, 2 runs (88 to 96 atoms): 42 to 53 s each on 16 vCPUs (AMD EPYC).", "rev-vdW-DF2 force constants of an adsorbate by finite differences in our DFT code, 2 runs (96 atoms): 448 to 540 s each on 16 vCPUs (Intel Xeon)."]}